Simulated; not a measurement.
{"formula": "BaAg2SiTeSe3", "space_group": "Cm", "property": "spin–orbit splittings at the band edges", "method": {"name": "r²SCAN with spin–orbit coupling", "program": "dft", "known_error": "In our tests on 11 semiconductors with no atom heavier than tellurium, r²SCAN's split-off energies were typically 5% under the measured ones (in Carrier and Wei, arXiv:cond-mat/0403409), while its gaps are usually too narrow, and its spin splittings have had only one test against measurement (Sakano et al., arXiv:1205.3005)."}, "notes": ["The bands, and so the gap, were made self-consistent with spin–orbit coupling, with no atom moved.", "Coordinates of k are in the reciprocal axes of the conventional cell.", "The remaining notes are on the crystal's structure and ground state.", "r²SCAN+rVV10 puts Cu's and Ag's filled d levels too high, so such a compound's gap is typically 0.6 to 1.1 eV too narrow, and can close."], "values": {"r²SCAN_gap_without_the_coupling_eV": 0.72, "r²SCAN_gap_with_the_coupling_eV": 0.72, "valence_top_at": "near k = (1, 0.02, −0.5)", "conduction_bottom_at": "Γ", "valence_spin_splitting_meV": 4, "valence_spin_splitting_coefficient_α_eV_Å": 0.15, "conduction_spin_splitting_meV": 0, "conduction_spin_splitting_coefficient_α_eV_Å": 0.08}, "structure": {"cell": {"a": 8.389, "b": 9.984, "c": 6.594, "beta": 128.26}, "sites": [["Ag", "4b", 0, 0.2438, 0], ["Ba", "2a", 0.4868, 0, 0.4594], ["Si", "2a", 0.022, 0, 0.5097], ["Te", "2a", 0.6654, 0, 0.0955], ["Se", "2a", 0.0291, 0, 0.8608], ["Se", "4b", 0.1684, 0.1894, 0.503]], "relaxed_in": "r²SCAN+rVV10", "starting_structure": "a calculated one from the Open Quantum Materials Database"}, "ground_state": {"method": "r²SCAN+rVV10", "program": "dft", "energy_above_hull_meV_per_atom": 46, "magnetic_order": "none"}, "notes_on_the_results": {"notes": ["Without the coupling, neither edge is a threefold level that lies clear of the other bands, so no split-off energy is given.", "Spins at the valence edge: the band's two branches lie 4.0 meV apart. The edge lies 0.013 Å⁻¹ from the zone-boundary point k = (1, 0, −0.5), where time reversal makes them meet, and under 1 meV higher than the band there. Near that point they part by 2αk, with a linear coefficient α of 0.15 eV Å along [0 1 0], 0.11 roughly along [1 0 2], and next to nothing at right angles to both. The spins turn the opposite way to k as k goes round the point, in Dresselhaus's pattern. Their component along any one axis makes up at most 64% of their squared length, with each direction of k weighted by its splitting squared. Rashba's pattern makes up 7% of the spins' squared length, with the same weights.", "Spins at the conduction edge: the band's two branches lie within 1 meV of each other. Near Γ they part by 2αk, with a linear coefficient α of 0.08 eV Å roughly along [2 0 3], 0.05 along [0 1 0], and next to nothing at right angles to both. The spins mix Rashba's pattern with Dresselhaus's. Their component along any one axis makes up at most 70% of their squared length, with each direction of k weighted by its splitting squared. Rashba's pattern makes up 29% of the spins' squared length, with the same weights."]}, "run_times": {"this_property": ["r²SCAN single point, 2 runs (8 atoms): 10 s (48 k-points) and 25 s (192 k-points) on 4 vCPUs (AMD EPYC).", "r²SCAN single point with band energies (8 atoms, 5×5×5 k-mesh, bands at 150 k-points): 20 s on 16 vCPUs (AMD EPYC).", "r²SCAN single point with band energies (8 atoms, 5×5×5 k-mesh, bands at 10 k-points): 21 s on 4 vCPUs (AMD EPYC).", "r²SCAN+SOC single point with band energies (8 atoms, 4×4×4 k-mesh, with a search for the band edges over many further k-points): 35 s on 16 vCPUs (AMD EPYC).", "Together these used 18 vCPU-minutes."]}}